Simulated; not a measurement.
{"material": "P4/nmm ZrSiSe(001) on Cmcm VB(111)", "family": "joints between two conductors", "design": {"substrate": "VB", "film": "ZrSiSe", "fit": 1}, "method": "One abrupt interface between two stoichiometric slabs in vacuum, at 0 K, with the film strained to the substrate. Indices are on the axes of each space group's standard setting. Each crystal was relaxed beforehand in r²SCAN+rVV10 in VASP. The learned potential PET-MAD ranked its faces and endings, and with D3 chose the arrangement, and but for magnetic metals and some other magnets set the film's thinning and inner displacements and each slab's far face, which DFT holds as they are. r²SCAN+rVV10 in our DFT code (PAW, 480 eV, dipole correction) relaxed up to 6 Å on each side of the interface, and the same atoms of each slab alone, for up to three pairs of endings. The values are those of the pair with the highest work of separation less the cost of its two cuts, which is the potential's less what the bare slabs gain in DFT.", "check_against_measurements": {"summary": "The works were compared with published values for 30 pairs. The 6 pairs of solid elements, whose values rest on estimated surface energies, were 0.27 J/m² off (root mean square), but the 24 of a metal on a carbide, nitride or boride, mostly measured as liquid drops and then raised by 28% (the median by which the solid metals' calculated surface energies exceed their liquids' measured surface tensions), were 1.3 J/m² too high on average, and their differences hardly beat predicting none (1.15 against 1.26 J/m²). The work functions of 41 faces, nearly all of elements, were 0.31 eV off, and 0.11 eV too low on average. Works between other compounds, and the distance, are unchecked. About a fifth of the library was added after this comparison: most of its magnets, ordered alloys and semimetals, every crystal of over 24 atoms, and those with Pr, Nd or a noble gas.", "properties": {"work of separation": {"bar": "missed, with an error in a change of 1.18 J/m², against a bar of 0.45 and 1.44 for predicting no change", "least_change_taken_as_resolved": "1.45 J/m²"}, "contact potential": {"bar": "missed, with an error in a change of 0.41 eV, against a bar of 0.30 and 0.82 for predicting no change", "least_change_taken_as_resolved": "0.45 eV"}}}, "warnings": ["Nothing tests how far the two crystals would react in time, or whether this interface could be grown. Other faces, endings or oxygen contents can give very different values."], "caution": "Some of these results are doubtful; see the notes after them.", "substrate": {"formula": "VB", "space_group": "Cmcm", "lattice_lengths_A": [3.031, 7.999, 2.955], "face": "(111)", "cells_in_the_ending": 1, "outer_planes_before_relaxing": "VB, VB at 0.7 Å, VB at 2.1 Å, VB at 2.7 Å", "on_the_relaxed_bare_face": "each element's outermost atom lies at a depth of 0.0 Å for B and 0.2 Å for V", "bare_work_function_eV": 4.72}, "film": {"formula": "ZrSiSe", "space_group": "P4/nmm", "lattice_lengths_A": [3.61, 3.61, 8.538], "face": "(001)", "cells_in_the_ending": 1, "outer_planes_before_relaxing": "Se, Zr at 1.0 Å", "on_the_relaxed_bare_face": "each element's outermost atom lies at a depth of 0.0 Å for Se, 1.1 Å for Zr and 3.3 Å for Si", "note": "The lattice lengths are the unstrained crystal's, and the bare levels the strained film's.", "bare_work_function_eV": 4.94}, "fit": "8 cells of ZrSiSe(001) on 6 of VB(111), with [110] along [11-2], in 105.1 Å² and 240 atoms; the film is strained by +1.9% and −1.1% in the plane and −0.4% along its normal", "values": {"work_of_separation_J_per_m2": 1.23, "shortest_distance_across_A": 2.08, "contact_potential_eV": 0.22}, "standard_errors": {}, "definitions": {"work_of_separation_J_per_m2": "The energy to part the interface into two relaxed slabs, with the film still strained.", "shortest_distance_across_A": "The shortest distance between an atom of the substrate and one of the film.", "contact_potential_eV": "The film's work function less the substrate's, on the bare faces that join."}, "search": ["the learned potential PET-MAD, with D3's dispersion, relaxed 32 placings, and has a work of separation of 1.55 J/m² for this one", "VB ends, before relaxing and in one cell of its face, in VB, VB at 0.7 Å, VB at 2.1 Å, VB at 2.7 Å", "ZrSiSe ends, before relaxing and in one cell of its face, in Se, Zr at 1.0 Å"], "other_endings": [], "bonding": "shortest distance across 2.08 Å (Se–B, the film's atom first); contacts within 1.17 times their covalent radii and 0.7 Å of both atoms' shortest: Se–B 2.9 per nm² at 2.08–2.35 Å, Se–V 12.4 per nm² at 2.43–3.14 Å, Zr–B 1.9 per nm² at 3.01–3.03 Å, Zr–V 1.9 per nm² at 3.24–3.80 Å", "structure": {"cell_A": [[3.148, 4.137, 0.0], [-15.954, 12.412, 0.0], [0.0, 0.0, 40.96]], "symbols": "B V V B B V V B B V V B B V V B B V V B B V V B B V V B B V V B B V V B B V V B B V V B B V V B B V V B B V V B B V V B B V V B B V V B B V V B B V V B B V V B B V V B B V V B B V V B B V V B B V V B B V V B B V V B B V V B B V V B B V V B B V V B B V V B B V V B B V V B B V V B B V V B Se Zr Si Si Zr Se Se Zr Si Si Zr Se Se Zr Si Si Zr Se Se Zr Si Si Zr Se Se Zr Si Si Zr Se Se Zr Si Si Zr Se Se Zr Si Si Zr Se Se Zr Si Si Zr Se Se Zr Si Si Zr Se Se Zr Si Si Zr Se Se Zr Si Si Zr Se Se Zr Si Si Zr Se Se Zr Si Si Zr Se Se Zr Si Si Zr Se Se Zr Si Si Zr Se Se Zr Si Si Zr Se", "substrate_atoms": 144, "positions_from_the_learned_potential_A": [[-10.36, 11.67, 6.68], [-8.28, 12.25, 6.89], [-9.3, 9.71, 7.26], [-7.18, 10.39, 7.27], [-8.2, 11.05, 8.67], [-10.33, 11.72, 8.86], [-7.13, 9.16, 9.24], [-9.25, 9.82, 9.43], [-10.28, 10.52, 10.72], [-8.16, 11.17, 10.89], [-9.2, 8.62, 11.3], [-7.08, 9.28, 11.47], [-8.11, 9.98, 12.75], [-10.23, 10.63, 12.92], [-8.12, 12.22, 13.33], [-9.15, 8.74, 13.5], [-10.18, 9.44, 14.8], [-8.07, 10.09, 14.97], [-10.2, 11.67, 15.35], [-8.08, 12.34, 15.52], [-8.04, 8.85, 16.86], [-10.16, 9.55, 17.03], [-8.04, 11.13, 17.31], [-10.17, 11.79, 17.5], [-14.59, 11.67, 6.68], [-12.52, 12.25, 6.89], [-10.39, 13.84, 7.26], [-11.42, 10.39, 7.27], [-12.44, 11.05, 8.67], [-14.56, 11.72, 8.86], [-11.36, 9.16, 9.24], [-10.33, 13.96, 9.43], [-11.36, 14.65, 10.72], [-12.39, 11.17, 10.89], [-10.28, 12.76, 11.3], [-11.31, 9.28, 11.47], [-12.34, 9.98, 12.75], [-11.32, 14.76, 12.92], [-12.35, 12.22, 13.33], [-10.23, 12.87, 13.5], [-11.27, 13.56, 14.8], [-12.3, 10.09, 14.97], [-14.42, 11.64, 15.36], [-12.3, 12.32, 15.53], [-9.13, 12.99, 16.81], [-11.26, 13.66, 17.01], [-12.25, 11.14, 17.41], [-14.31, 11.71, 17.5], [-5.04, 7.53, 6.68], [-2.96, 8.12, 6.89], [-3.99, 5.57, 7.26], [-1.87, 6.25, 7.27], [-2.89, 6.91, 8.67], [-5.01, 7.58, 8.86], [-1.81, 5.03, 9.24], [-3.93, 5.68, 9.43], [-4.96, 6.38, 10.72], [-2.84, 7.04, 10.89], [-3.88, 4.48, 11.3], [-1.76, 5.14, 11.47], [-2.79, 5.84, 12.75], [-4.91, 6.49, 12.93], [-2.79, 8.08, 13.35], [-3.83, 4.6, 13.51], [-4.86, 5.3, 14.8], [-2.74, 5.94, 15.0], [-4.86, 7.53, 15.36], [-2.75, 8.2, 15.58], [-2.69, 4.72, 16.89], [-4.81, 5.43, 16.99], [-2.71, 7.02, 17.45], [-4.86, 7.72, 17.46], [-9.27, 7.53, 6.68], [-7.2, 8.12, 6.89], [-5.07, 9.71, 7.26], [-6.1, 6.25, 7.27], [-7.12, 6.91, 8.67], [-9.24, 7.58, 8.86], [-6.04, 5.03, 9.24], [-5.01, 9.82, 9.43], [-6.04, 10.52, 10.72], [-7.08, 7.04, 10.89], [-4.96, 8.62, 11.3], [-5.99, 5.14, 11.47], [-7.03, 5.84, 12.75], [-6.0, 10.63, 12.93], [-7.03, 8.08, 13.34], [-4.91, 8.74, 13.51], [-5.95, 9.44, 14.79], [-6.98, 5.95, 14.98], [-9.11, 7.54, 15.35], [-6.99, 8.2, 15.54], [-3.77, 8.91, 16.89], [-5.92, 9.58, 16.98], [-6.91, 7.02, 17.37], [-9.15, 7.67, 17.51], [0.28, 3.39, 6.68], [2.35, 3.98, 6.89], [-14.62, 13.84, 7.26], [-12.5, 14.53, 7.27], [-13.52, 15.19, 8.67], [0.31, 3.45, 8.86], [-12.45, 13.3, 9.24], [-14.56, 13.96, 9.43], [0.36, 2.24, 10.72], [-13.48, 15.31, 10.89], [-14.51, 12.76, 11.3], [-12.4, 13.41, 11.47], [-13.43, 14.12, 12.75], [0.41, 2.35, 12.93], [2.52, 3.94, 13.33], [-14.47, 12.87, 13.5], [0.45, 1.14, 14.79], [-13.39, 14.21, 14.97], [0.46, 3.37, 15.35], [2.57, 4.02, 15.54], [-13.37, 12.97, 16.79], [0.48, 1.22, 16.99], [-13.28, 15.26, 17.46], [0.58, 3.37, 17.52], [-3.96, 3.39, 6.68], [-1.88, 3.98, 6.89], [0.25, 5.57, 7.26], [-0.78, 2.12, 7.27], [-1.8, 2.78, 8.67], [-3.93, 3.45, 8.86], [-0.73, 0.89, 9.24], [0.31, 5.68, 9.43], [-0.73, 6.38, 10.72], [-1.76, 2.9, 10.89], [0.36, 4.48, 11.3], [-0.68, 1.0, 11.47], [-1.71, 1.7, 12.75], [-0.68, 6.49, 12.93], [-1.71, 3.94, 13.34], [0.4, 4.59, 13.51], [-0.62, 5.29, 14.81], [-1.66, 1.79, 14.98], [-3.79, 3.4, 15.37], [-1.66, 4.05, 15.55], [1.52, 4.67, 16.83], [-0.56, 5.36, 17.02], [-1.58, 2.81, 17.31], [-3.67, 3.42, 17.53], [-10.59, 11.84, 34.28], [-8.6, 10.29, 33.16], [-10.39, 10.03, 31.02], [-8.81, 12.1, 31.02], [-10.6, 11.84, 28.87], [-8.6, 10.29, 27.84], [-10.6, 11.84, 25.7], [-8.6, 10.29, 24.67], [-10.38, 10.04, 22.53], [-8.8, 12.11, 22.54], [-10.55, 11.9, 20.35], [-8.57, 10.24, 19.51], [1.37, 2.53, 34.28], [-12.59, 13.39, 33.16], [-14.38, 13.13, 31.02], [-12.8, 15.2, 31.02], [1.37, 2.53, 28.87], [-12.59, 13.39, 27.84], [1.37, 2.53, 25.7], [-12.59, 13.39, 24.67], [-14.36, 13.16, 22.51], [-12.79, 15.22, 22.51], [1.37, 2.57, 20.35], [-12.54, 13.51, 19.35], [-14.16, 11.32, 34.28], [-12.17, 9.77, 33.16], [-10.81, 13.65, 31.02], [-12.38, 11.58, 31.02], [-14.16, 11.32, 28.87], [-12.17, 9.77, 27.84], [-14.16, 11.32, 25.7], [-12.17, 9.77, 24.67], [-10.79, 13.68, 22.51], [-12.36, 11.61, 22.51], [-14.13, 11.39, 20.33], [-12.08, 9.85, 19.49], [-2.62, 5.63, 34.28], [-0.62, 4.08, 33.16], [-2.41, 3.82, 31.02], [-0.84, 5.89, 31.02], [-2.62, 5.63, 28.87], [-0.62, 4.08, 27.84], [-2.62, 5.63, 25.7], [-0.62, 4.08, 24.67], [-2.42, 3.81, 22.55], [-0.84, 5.88, 22.56], [-2.63, 5.62, 20.48], [-0.68, 4.1, 19.35], [-2.2, 2.01, 34.28], [-0.2, 0.46, 33.16], [1.16, 4.34, 31.02], [-0.42, 2.27, 31.02], [-2.2, 2.01, 28.87], [-0.2, 0.46, 27.84], [-2.2, 2.01, 25.7], [-0.2, 0.46, 24.67], [1.16, 4.34, 22.52], [-0.41, 2.28, 22.52], [-2.24, 2.03, 20.43], [-0.23, 0.55, 19.36], [-6.61, 8.74, 34.28], [-4.61, 7.19, 33.16], [-6.4, 6.92, 31.02], [-4.83, 8.99, 31.02], [-6.61, 8.73, 28.87], [-4.61, 7.18, 27.84], [-6.61, 8.73, 25.7], [-4.61, 7.18, 24.67], [-6.41, 6.89, 22.55], [-4.85, 8.97, 22.56], [-6.61, 8.65, 20.44], [-4.62, 7.06, 19.4], [-6.19, 5.12, 34.28], [-4.19, 3.57, 33.16], [-2.83, 7.44, 31.02], [-4.41, 5.37, 31.02], [-6.19, 5.11, 28.87], [-4.19, 3.56, 27.84], [-6.19, 5.11, 25.7], [-4.19, 3.56, 24.67], [-2.84, 7.42, 22.56], [-4.43, 5.36, 22.56], [-6.23, 5.08, 20.46], [-4.27, 3.55, 19.5], [-10.17, 8.22, 34.28], [-8.18, 6.67, 33.16], [-6.82, 10.54, 31.02], [-8.39, 8.48, 31.02], [-10.18, 8.22, 28.87], [-8.18, 6.67, 27.84], [-10.18, 8.22, 25.7], [-8.18, 6.67, 24.67], [-6.82, 10.52, 22.54], [-8.4, 8.46, 22.55], [-10.17, 8.18, 20.4], [-8.23, 6.53, 19.41]], "relaxed_positions_A": [[-10.36, 11.67, 6.68], [-8.28, 12.25, 6.89], [-9.3, 9.71, 7.26], [-7.18, 10.39, 7.27], [-8.2, 11.05, 8.67], [-10.33, 11.72, 8.86], [-7.13, 9.16, 9.24], [-9.25, 9.82, 9.43], [-10.28, 10.52, 10.72], [-8.16, 11.17, 10.89], [-9.2, 8.62, 11.3], [-7.08, 9.28, 11.47], [-8.11, 9.98, 12.75], [-10.23, 10.62, 12.93], [-8.12, 12.21, 13.32], [-9.15, 8.73, 13.5], [-10.19, 9.42, 14.78], [-8.07, 10.07, 14.97], [-10.2, 11.66, 15.35], [-8.09, 12.33, 15.53], [-8.04, 8.87, 16.89], [-10.15, 9.53, 16.97], [-8.05, 11.12, 17.36], [-10.15, 11.76, 17.51], [-14.59, 11.67, 6.68], [-12.52, 12.25, 6.89], [-10.39, 13.84, 7.26], [-11.42, 10.39, 7.27], [-12.44, 11.05, 8.67], [-14.56, 11.72, 8.86], [-11.36, 9.16, 9.24], [-10.33, 13.96, 9.43], [-11.36, 14.65, 10.72], [-12.39, 11.17, 10.89], [-10.28, 12.76, 11.3], [-11.31, 9.28, 11.47], [-12.34, 9.98, 12.75], [-11.32, 14.76, 12.93], [-12.35, 12.21, 13.33], [-10.23, 12.87, 13.5], [-11.27, 13.55, 14.8], [-12.31, 10.07, 14.98], [-14.42, 11.64, 15.36], [-12.3, 12.31, 15.54], [-9.12, 13.0, 16.85], [-11.25, 13.63, 17.01], [-12.24, 11.12, 17.45], [-14.3, 11.7, 17.51], [-5.04, 7.53, 6.68], [-2.96, 8.12, 6.89], [-3.99, 5.57, 7.26], [-1.87, 6.25, 7.27], [-2.89, 6.91, 8.67], [-5.01, 7.58, 8.86], [-1.81, 5.03, 9.24], [-3.93, 5.68, 9.43], [-4.96, 6.38, 10.72], [-2.84, 7.04, 10.89], [-3.88, 4.48, 11.3], [-1.76, 5.14, 11.47], [-2.79, 5.84, 12.75], [-4.91, 6.49, 12.94], [-2.79, 8.08, 13.34], [-3.82, 4.6, 13.52], [-4.86, 5.29, 14.79], [-2.74, 5.95, 15.0], [-4.86, 7.52, 15.38], [-2.75, 8.19, 15.58], [-2.68, 4.75, 16.92], [-4.83, 5.43, 16.95], [-2.7, 7.05, 17.49], [-4.87, 7.69, 17.52], [-9.27, 7.53, 6.68], [-7.2, 8.12, 6.89], [-5.07, 9.71, 7.26], [-6.1, 6.25, 7.27], [-7.12, 6.91, 8.67], [-9.24, 7.58, 8.86], [-6.04, 5.03, 9.24], [-5.01, 9.82, 9.43], [-6.04, 10.52, 10.72], [-7.08, 7.04, 10.89], [-4.96, 8.62, 11.3], [-5.99, 5.14, 11.47], [-7.03, 5.84, 12.75], [-6.0, 10.63, 12.93], [-7.03, 8.07, 13.33], [-4.91, 8.73, 13.51], [-5.96, 9.42, 14.79], [-6.98, 5.94, 14.97], [-9.11, 7.53, 15.35], [-7.0, 8.19, 15.55], [-3.79, 8.91, 16.91], [-5.92, 9.56, 16.96], [-6.95, 7.0, 17.39], [-9.14, 7.66, 17.5], [0.28, 3.39, 6.68], [2.35, 3.98, 6.89], [-14.62, 13.84, 7.26], [-12.5, 14.53, 7.27], [-13.52, 15.19, 8.67], [0.31, 3.45, 8.86], [-12.45, 13.3, 9.24], [-14.56, 13.96, 9.43], [0.36, 2.24, 10.72], [-13.48, 15.31, 10.89], [-14.51, 12.76, 11.3], [-12.4, 13.41, 11.47], [-13.43, 14.12, 12.75], [0.41, 2.35, 12.94], [2.52, 3.93, 13.34], [-14.46, 12.87, 13.51], [0.46, 1.13, 14.81], [-13.38, 14.2, 14.98], [0.46, 3.38, 15.36], [2.57, 4.02, 15.57], [-13.36, 12.98, 16.83], [0.5, 1.23, 17.01], [-13.27, 15.25, 17.48], [0.59, 3.38, 17.53], [-3.96, 3.39, 6.68], [-1.88, 3.98, 6.89], [0.25, 5.57, 7.26], [-0.78, 2.12, 7.27], [-1.8, 2.78, 8.67], [-3.93, 3.45, 8.86], [-0.73, 0.89, 9.24], [0.31, 5.68, 9.43], [-0.73, 6.38, 10.72], [-1.76, 2.9, 10.89], [0.36, 4.48, 11.3], [-0.68, 1.0, 11.47], [-1.71, 1.7, 12.75], [-0.68, 6.49, 12.94], [-1.71, 3.94, 13.34], [0.41, 4.59, 13.51], [-0.62, 5.29, 14.81], [-1.65, 1.79, 14.98], [-3.79, 3.4, 15.39], [-1.67, 4.06, 15.57], [1.53, 4.69, 16.88], [-0.55, 5.37, 17.01], [-1.57, 2.81, 17.34], [-3.68, 3.44, 17.55], [-10.51, 11.89, 34.44], [-8.51, 10.34, 33.32], [-10.3, 10.08, 31.18], [-8.73, 12.15, 31.18], [-10.51, 11.89, 29.03], [-8.51, 10.33, 28.0], [-10.51, 11.89, 25.86], [-8.51, 10.33, 24.83], [-10.29, 10.1, 22.67], [-8.71, 12.16, 22.68], [-10.47, 11.95, 20.51], [-8.46, 10.33, 19.62], [1.46, 2.58, 34.44], [-12.5, 13.44, 33.32], [-14.29, 13.18, 31.18], [-12.72, 15.25, 31.18], [1.46, 2.58, 29.03], [-12.5, 13.44, 28.0], [1.46, 2.58, 25.86], [-12.5, 13.44, 24.83], [-14.29, 13.19, 22.65], [-12.71, 15.26, 22.65], [1.45, 2.6, 20.48], [-12.46, 13.55, 19.43], [-14.08, 11.37, 34.44], [-12.08, 9.82, 33.32], [-10.72, 13.7, 31.18], [-12.29, 11.63, 31.18], [-14.08, 11.37, 29.03], [-12.08, 9.82, 28.0], [-14.08, 11.37, 25.86], [-12.08, 9.82, 24.83], [-10.71, 13.72, 22.66], [-12.28, 11.66, 22.66], [-14.05, 11.41, 20.49], [-12.0, 9.9, 19.59], [-2.53, 5.68, 34.44], [-0.54, 4.13, 33.32], [-2.32, 3.87, 31.18], [-0.75, 5.94, 31.18], [-2.53, 5.68, 29.03], [-0.54, 4.13, 28.0], [-2.53, 5.68, 25.86], [-0.54, 4.13, 24.83], [-2.33, 3.84, 22.7], [-0.76, 5.92, 22.7], [-2.54, 5.65, 20.63], [-0.63, 4.12, 19.4], [-2.11, 2.06, 34.44], [-0.12, 0.51, 33.32], [1.25, 4.39, 31.18], [-0.33, 2.32, 31.18], [-2.11, 2.06, 29.03], [-0.12, 0.51, 28.0], [-2.11, 2.06, 25.86], [-0.12, 0.51, 24.83], [1.24, 4.37, 22.66], [-0.34, 2.32, 22.66], [-2.15, 2.06, 20.56], [-0.15, 0.55, 19.42], [-6.52, 8.79, 34.44], [-4.53, 7.23, 33.32], [-6.31, 6.97, 31.18], [-4.74, 9.04, 31.18], [-6.52, 8.78, 29.03], [-4.53, 7.23, 28.0], [-6.52, 8.78, 25.86], [-4.52, 7.23, 24.83], [-6.31, 6.96, 22.69], [-4.74, 9.02, 22.7], [-6.5, 8.73, 20.56], [-4.46, 7.13, 19.51], [-6.1, 5.17, 34.44], [-4.11, 3.61, 33.32], [-2.74, 7.49, 31.18], [-4.32, 5.42, 31.18], [-6.1, 5.16, 29.03], [-4.11, 3.61, 28.0], [-6.1, 5.16, 25.86], [-4.1, 3.61, 24.83], [-2.75, 7.47, 22.7], [-4.33, 5.41, 22.71], [-6.11, 5.14, 20.62], [-4.21, 3.56, 19.56], [-10.09, 8.27, 34.44], [-8.09, 6.72, 33.32], [-6.73, 10.59, 31.18], [-8.31, 8.53, 31.18], [-10.09, 8.27, 29.03], [-8.09, 6.71, 28.0], [-10.09, 8.27, 25.86], [-8.09, 6.71, 24.83], [-6.72, 10.59, 22.68], [-8.3, 8.52, 22.68], [-10.07, 8.26, 20.54], [-8.08, 6.64, 19.53]], "largest_force_eV_per_A": 0.049}, "notes_on_the_results": {"warnings": ["ZrSiSe has few states at its Fermi level, which its faces, strain or doping can therefore move, and it's calculated without spin–orbit coupling."]}, "run_times": ["structure search with the learned potential PET-MAD and D3 (240 atoms): 247 s on 16 vCPUs (Intel Xeon).", "r²SCAN+rVV10 relaxation of a slab in our DFT code, 3 runs (96 to 240 atoms): 192 to 1,761 s each on 16 vCPUs (Intel Xeon).", "r²SCAN+rVV10 single point of a slab in our DFT code (240 atoms): 691 s on 60 vCPUs (Intel Xeon).", "r²SCAN+rVV10 single point of a slab in our DFT code, 2 runs (96 to 144 atoms): 209 to 245 s each on 16 vCPUs (Intel Xeon)."]}